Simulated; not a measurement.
{"property": "hyperfine couplings of a paramagnetic defect, as ESR and ENDOR would see them", "host": "polar orthorhombic HfO₂", "formula": "HfO2", "defect": "C on a site of O next to N on a site of O", "symbol": "C_O–N_O", "charge": 0, "spin_S": "1/2", "lies_on": "site 2 of O's 2 kinds (4 Hf at a mean 2.18 Å in the crystal) and site 2 of O's 2 kinds (4 Hf at a mean 2.18 Å in the crystal)", "method": "Every coupling is calculated by DFT, and not measured, in the plane-wave PAW program VASP 6.6.1 (a patched build), with the tensors as in Szász, Hornos, Marsman and Gali (Phys. Rev. B 88, 075202). Each is under its method's name: the screened hybrid HSE06; DD-PBE0, an unscreened hybrid with a share of 1/ε∞ = 0.212 of exact exchange (with ε∞ from r²SCAN in our DFT code); the meta-GGA r²SCAN; or the GGA PBEsol. With less exact exchange a trapped carrier tends to spread further. The cell has 144 sites, on r²SCAN's lattice from our DFT code, with the Γ point alone, a cutoff of 400 eV and the PAW files C, Hf_sv, N and O. The starting structure and the spin came from an earlier search over sites, shapes and spins, in r²SCAN and HSE06 in our DFT code. HSE06 relaxed it at that spin, aiming at forces under 0.05 eV/Å. Each method was then made self-consistent at that one structure and spin, from HSE06's orbitals. The contact term includes VASP's perturbative term for the core's polarisation at C, N and O, which VASP finds with a GGA's potential in every method. It leaves out the frozen core's polarisation at Hf. No quadrupole coupling is given for Hf, as the field gradient there depends too much on the PAW file or on spin–orbit coupling. The calculation is scalar-relativistic, with no spin–orbit coupling, and so has no g shift and no orbital term. It has no vibrations either. Nuclear spins, moments and abundances are from EasySpin's table, after Stone (IAEA INDC(NDS)-0658 and 0650).", "lab_check": "For nuclei other than transition-metal guests' own, the method passed its check against 73 measured couplings of 45 centres: HSE06's median error in a coupling's size was 7%, with 65 within 30%. DD-PBE0's was 7%, r²SCAN's 10% and PBEsol's 19%. HSE06's median error in 16 measured quadrupole couplings' sizes was 8%, and 58 of 71 centres had the point group of their source's model. Signs weren't checked, and many of the measured values were read from abstracts or from others' tables. Another 8 measured centres have no finished calculation.", "known_error": "In tests in HSE06 on a few centres, the largest coupling of the atom with the most spin changed by up to 7% in a cell twice as large (5 centres, in SiC, AlN, Si₃N₄ and HfO₂), by up to 3% with a higher cutoff and finer grids (9 centres), and by under 1% when relaxed further (10). In the first two of those tests, weaker couplings changed by up to 11% and 6%. All of those were at the Γ point. For five more centres in smaller cells of InGaZnO₄, In₂O₃ and ZnO, three of them at a mean-value point, the higher cutoff and finer grids changed none by over 4%. In narrower gaps the spin reaches further, and the errors are larger: for Se⁺ in Si, in PBEsol, 512 sites on a mesh changed the nearest Si's coupling by about 20%, and a weaker one by over a factor of two. Each PAW file was tested on a few small radicals or free ions, against all-electron X2C in PySCF in the same functional, with the coupling's operator by our own code. Each isotope below has VASP's error in a for the worst test with s-like spin, and for the worst with pure p or d spin, whose a comes from polarisation alone, where there was such a test. Those errors are percentages of the all-electron HSE06 value, and a positive one lies on the side away from zero. With p or d spin, much of r²SCAN's and PBEsol's difference from HSE06 in a is this error in the core's treatment, so b and the atoms' spins compare the functionals more fairly. The field gradients weren't tested in that way. Quadrupole couplings of B, Zn, Ga, Ge and In may be somewhat off. Searching 61 defects again, with three times the random moves, found a lower state at 7 of their 183 stable charges (4%).", "definitions": "Couplings are for H = S·A·I, with the state's whole spin S, and include the sign of the isotope's magnetic moment. The isotropic part a is the contact term. The axial part b is half of the dipolar principal value of largest size, so an axial tensor has a + 2b along its axis and a − b across it. At g = 2, 28.0 MHz splits a line by 1 mT. Vzz is the electric field gradient's principal value of largest size, and η is |Vxx − Vyy|/|Vzz|. In the methods other than HSE06, b and Vzz are from the principal values whose axes lie nearest to HSE06's. An atom's spin is the net spin, in electrons, of all the space that is nearer to it than to any other atom, so a vacancy's is shared among its neighbours. The parts by angular momentum are those within its PAW sphere, which misses much of a diffuse orbital and can take in some of a neighbour's. Places are in Å from the defect's middle. They and the axes are in the Cartesian frame of the primitive cell below. A small v is a vacancy.", "notes": ["In the search for starts this host's cell held electrons even around isovalent Zr, so a weakly held electron may be partly the host's own."], "structure_in_HSE06": {"in_words": "One C lies 0.57 Å from a 4-fold site of O, with 1 N at 1.45 Å, 4 Hf at 2.18 to 2.57 Å and 4 O at 2.59 to 2.81 Å. One N lies 0.53 Å from a 4-fold site of O, with 1 C at 1.45 Å, 4 Hf at 2.13 to 2.53 Å and 2 O at 2.71 to 2.72 Å. Those two atoms are 1.45 Å apart.", "atoms_as_element_x_y_z_spin": ["C -0.06 -0.03 -0.72 0.55", "N 0.06 0.03 0.72 0.16", "Hf 1.72 -1.07 -0.04 -0.01", "Hf -1.32 1.56 0.09 0.00", "Hf -1.43 -0.92 -2.43 0.06", "Hf 1.19 1.37 2.38 0.02", "Hf -1.49 -0.98 2.45 0.02", "Hf 1.18 1.45 -2.41 0.05", "O 0.59 2.47 -0.72 0.03", "O -0.58 2.40 1.87 0.00", "O -2.58 0.41 1.27 0.00", "O -1.99 -1.96 -0.69 0.03", "O -2.76 0.43 -1.27 0.01", "O 2.65 0.41 -1.30 0.02", "O 2.81 0.39 1.23 0.00", "O 0.72 -2.75 -0.68 0.01", "O -0.03 0.02 3.57 0.00", "O 0.15 0.06 -3.64 0.00"]}, "spin_on_all_atoms_by_element": {"HSE06": {"C": 0.55, "Hf": 0.16, "N": 0.16, "O": 0.14}, "DD-PBE0": {"C": 0.54, "Hf": 0.16, "N": 0.16, "O": 0.14}, "r²SCAN": {"C": 0.55, "Hf": 0.16, "N": 0.15, "O": 0.14}, "PBEsol": {"C": 0.49, "Hf": 0.19, "N": 0.16, "O": 0.17}}, "isotopes": {"¹³C": {"I": "1/2", "γ/2π_MHz/T": 10.708, "natural_abundance_percent": 1.07, "tests_on_radicals": {"with s-like spin": {"all_electron_a_in_HSE06_MHz": 288, "VASP's_error_percent": {"HSE06": 1, "r²SCAN": 9, "PBEsol": 5}}, "with pure p spin": {"all_electron_a_in_HSE06_MHz": 83.2, "VASP's_error_percent": {"HSE06": 5, "r²SCAN": 40, "PBEsol": 19}}, "VASP's_error_in_b_in_HSE06_percent": 3}}, "¹⁴N": {"I": "1", "γ/2π_MHz/T": 3.078, "Q_barn": 0.02044, "natural_abundance_percent": 99.632, "tests_on_radicals": {"with s-like spin": {"all_electron_a_in_HSE06_MHz": 127, "VASP's_error_percent": {"HSE06": 2, "r²SCAN": 13, "PBEsol": 5}}, "with pure p spin": {"all_electron_a_in_HSE06_MHz": 26.2, "VASP's_error_percent": {"HSE06": 6, "r²SCAN": 67, "PBEsol": 22}}, "VASP's_error_in_b_in_HSE06_percent": 3}}, "¹⁷⁷Hf": {"I": "7/2", "γ/2π_MHz/T": 1.728, "Q_barn": 3.37, "natural_abundance_percent": 18.6, "tests_on_radicals": {"with pure d spin": "none", "with s-like spin": {"all_electron_a_in_HSE06_MHz": 511, "VASP's_error_percent": {"HSE06": 10, "r²SCAN": 10, "PBEsol": 12}}, "VASP's_error_in_b_in_HSE06_percent": -7}}, "¹⁷O": {"I": "5/2", "γ/2π_MHz/T": -5.774, "Q_barn": -0.0256, "natural_abundance_percent": 0.038, "tests_on_radicals": {"with s-like spin": {"all_electron_a_in_HSE06_MHz": -275, "VASP's_error_percent": {"HSE06": 3, "r²SCAN": 15, "PBEsol": 6}}, "with pure p spin": {"all_electron_a_in_HSE06_MHz": -58.8, "VASP's_error_percent": {"HSE06": 5, "r²SCAN": 69, "PBEsol": 19}}, "VASP's_error_in_b_in_HSE06_percent": 2}}}, "about_the_shells": "No symmetry was imposed on the runs. The approximate point group has those of the crystal's operations that keep the nearby atoms within 0.07 Å (0.2 Å in a flexible network, if its bonds match), and the main spins and their couplings within 15%, in HSE06 or on a mesh if one was run. Spins and tensors are averaged over it, since the supercell and its k-point often have less symmetry than the defect. Where they split like nuclei by more than that, the group found is too low. A shell is the nuclei of one element that lie about as far from the defect's middle and whose principal values match within about 5% of the largest, by symmetry or by chance. Its values are their mean, and its place, neighbours and axis are those of one of them. Only the defect's own atoms, those with the most spin and the most strongly coupled are given, and none that lies nearly as close to the defect's image in the next cell. The values are for one frozen structure, whose spin can be gathered on fewer atoms than ESR finds. A real centre that hops or tunnels between like distortions shows their average, and one on another of the host's sites may differ.", "approximate_point_group": "C1", "shells": [{"nucleus": "¹³C", "count": 1, "role": "the defect's own and the one with the most spin in HSE06", "place_Å": "-0.06 -0.03 -0.72", "neighbours": "1 N at 1.45 Å and 4 Hf at 2.18 to 2.57 Å", "spin_on_each_atom": {"HSE06": 0.547, "DD-PBE0": 0.542, "r²SCAN": 0.547, "PBEsol": 0.49}, "spin_in_its_sphere_in_HSE06": {"s": 0.016, "p": 0.277}, "isotropic_a_MHz": {"HSE06": 43.4, "DD-PBE0": 41.1, "r²SCAN": 90.8, "PBEsol": 34.1}, "core's_part_of_a_in_HSE06_MHz": -59.1, "axial_b_MHz": {"HSE06": 51.4, "DD-PBE0": 51.0, "r²SCAN": 53.8, "PBEsol": 45.4}, "principal_values_in_HSE06_MHz": [146, -9.12, -6.9], "axis_of_b_in_HSE06": "0.65 0.75 -0.04"}, {"nucleus": "¹⁴N", "count": 1, "role": "the defect's own", "place_Å": "0.06 0.03 0.72", "from_the_nearest_atom_with_the_most_spin_Å": 1.45, "neighbours": "1 C at 1.45 Å and 4 Hf at 2.13 to 2.53 Å", "spin_on_each_atom": {"HSE06": 0.156, "DD-PBE0": 0.156, "r²SCAN": 0.147, "PBEsol": 0.159}, "spin_in_its_sphere_in_HSE06": {"s": 0.003, "p": 0.087}, "isotropic_a_MHz": {"HSE06": 2.9, "DD-PBE0": 2.56, "r²SCAN": 8.28, "PBEsol": 1.23}, "core's_part_of_a_in_HSE06_MHz": -7.14, "axial_b_MHz": {"HSE06": 7.66, "DD-PBE0": 7.66, "r²SCAN": 7.08, "PBEsol": 7.36}, "principal_values_in_HSE06_MHz": [18.2, -4.83, -4.7], "axis_of_b_in_HSE06": "0.64 0.75 -0.18", "quadrupole_coupling_eQVzz/h_MHz": {"HSE06": -2.72, "DD-PBE0": -2.72, "r²SCAN": -2.74, "PBEsol": -2.66}, "η_in_HSE06": 0.97}, {"nucleus": "¹⁷⁷Hf", "count": 1, "place_Å": "-1.43 -0.92 -2.43", "from_the_nearest_atom_with_the_most_spin_Å": 2.37, "neighbours": "6 O at 2.07 to 2.22 Å and 1 C at 2.37 Å", "spin_on_each_atom": {"HSE06": 0.06, "DD-PBE0": 0.061, "r²SCAN": 0.06, "PBEsol": 0.064}, "spin_in_its_sphere_in_HSE06": {"s": 0.002, "p": 0.003, "d": 0.047}, "isotropic_a_MHz": {"HSE06": 71.8, "DD-PBE0": 71.5, "r²SCAN": 64.6, "PBEsol": 66.6}, "axial_b_MHz": {"HSE06": 5.94, "DD-PBE0": 5.97, "r²SCAN": 5.36, "PBEsol": 5.68}, "principal_values_in_HSE06_MHz": [83.7, 66.9, 64.9], "axis_of_b_in_HSE06": "0.69 0.16 0.71"}, {"nucleus": "¹⁷⁷Hf", "count": 1, "place_Å": "1.18 1.45 -2.41", "from_the_nearest_atom_with_the_most_spin_Å": 2.57, "neighbours": "6 O at 2.03 to 2.38 Å and 1 C at 2.57 Å", "spin_on_each_atom": {"HSE06": 0.048, "DD-PBE0": 0.048, "r²SCAN": 0.046, "PBEsol": 0.048}, "spin_in_its_sphere_in_HSE06": {"s": 0.001, "p": 0.004, "d": 0.031}, "isotropic_a_MHz": {"HSE06": 36.1, "DD-PBE0": 35.6, "r²SCAN": 33.2, "PBEsol": 31.9}, "axial_b_MHz": {"HSE06": 6.52, "DD-PBE0": 6.54, "r²SCAN": 6.19, "PBEsol": 6.21}, "principal_values_in_HSE06_MHz": [49.1, 30.2, 28.9], "axis_of_b_in_HSE06": "0.52 0.69 -0.50"}, {"nucleus": "¹⁷⁷Hf", "count": 1, "place_Å": "1.19 1.37 2.38", "from_the_nearest_atom_with_the_most_spin_Å": 3.62, "neighbours": "6 O at 2.02 to 2.22 Å and 1 N at 2.41 Å", "spin_on_each_atom": {"HSE06": 0.024, "DD-PBE0": 0.024, "r²SCAN": 0.025, "PBEsol": 0.027}, "spin_in_its_sphere_in_HSE06": {"s": 0.001, "p": 0.001, "d": 0.017}, "isotropic_a_MHz": {"HSE06": 34.2, "DD-PBE0": 34.6, "r²SCAN": 34.1, "PBEsol": 37.2}, "axial_b_MHz": {"HSE06": 2.04, "DD-PBE0": 2.08, "r²SCAN": 1.85, "PBEsol": 2.23}, "principal_values_in_HSE06_MHz": [38.2, 32.7, 31.5], "axis_of_b_in_HSE06": "0.27 0.41 0.87"}, {"nucleus": "¹⁷⁷Hf", "count": 1, "place_Å": "-1.49 -0.98 2.45", "from_the_nearest_atom_with_the_most_spin_Å": 3.6, "neighbours": "6 O at 2.02 to 2.25 Å and 1 N at 2.53 Å", "spin_on_each_atom": {"HSE06": 0.022, "DD-PBE0": 0.022, "r²SCAN": 0.023, "PBEsol": 0.025}, "spin_in_its_sphere_in_HSE06": {"s": 0.001, "p": 0.002, "d": 0.014}, "isotropic_a_MHz": {"HSE06": 30.4, "DD-PBE0": 30.7, "r²SCAN": 30.6, "PBEsol": 32.3}, "axial_b_MHz": {"HSE06": 2.72, "DD-PBE0": 2.78, "r²SCAN": 2.59, "PBEsol": 2.98}, "principal_values_in_HSE06_MHz": [35.9, 27.9, 27.5], "axis_of_b_in_HSE06": "-0.56 -0.34 0.76"}, {"nucleus": "¹⁷O", "count": 1, "place_Å": "0.59 2.47 -0.72", "from_the_nearest_atom_with_the_most_spin_Å": 2.59, "neighbours": "3 Hf at 2.01 to 2.26 Å", "spin_on_each_atom": {"HSE06": 0.031, "DD-PBE0": 0.031, "r²SCAN": 0.031, "PBEsol": 0.032}, "spin_in_its_sphere_in_HSE06": {"s": 0.001, "p": 0.018}, "isotropic_a_MHz": {"HSE06": -10.6, "DD-PBE0": -10.2, "r²SCAN": -12.9, "PBEsol": -7.86}, "core's_part_of_a_in_HSE06_MHz": 2.94, "axial_b_MHz": {"HSE06": -4.23, "DD-PBE0": -4.23, "r²SCAN": -4.46, "PBEsol": -4.24}, "principal_values_in_HSE06_MHz": [-19.0, -6.45, -6.21], "axis_of_b_in_HSE06": "0.34 0.92 0.19", "quadrupole_coupling_eQVzz/h_MHz": {"HSE06": 1.85, "DD-PBE0": 1.8, "r²SCAN": 1.71, "PBEsol": 1.57}, "η_in_HSE06": 0.36}, {"nucleus": "¹⁷O", "count": 1, "place_Å": "-1.99 -1.96 -0.69", "from_the_nearest_atom_with_the_most_spin_Å": 2.73, "neighbours": "3 Hf at 2.04 to 2.15 Å", "spin_on_each_atom": {"HSE06": 0.031, "DD-PBE0": 0.031, "r²SCAN": 0.032, "PBEsol": 0.035}, "spin_in_its_sphere_in_HSE06": {"s": 0.001, "p": 0.019}, "isotropic_a_MHz": {"HSE06": -8.31, "DD-PBE0": -8.02, "r²SCAN": -10.4, "PBEsol": -5.88}, "core's_part_of_a_in_HSE06_MHz": 3.31, "axial_b_MHz": {"HSE06": -4.43, "DD-PBE0": -4.46, "r²SCAN": -4.75, "PBEsol": -4.68}, "principal_values_in_HSE06_MHz": [-17.2, -3.91, -3.86], "axis_of_b_in_HSE06": "0.72 0.68 0.16", "quadrupole_coupling_eQVzz/h_MHz": {"HSE06": 1.76, "DD-PBE0": 1.71, "r²SCAN": 1.6, "PBEsol": 1.37}, "η_in_HSE06": 0.23}], "agreement_between_methods": {"about": "Each is against HSE06. The overlap is 1 − Σ|s − s′|/Σ(|s| + |s′|) over all atoms, and is 1 where their spins are the same. The counts and the mean are over the shells above that have a principal value of 5 MHz or more in HSE06, and the mean is of the changes' sizes, in the principal value whose axis lies nearest to that of HSE06's largest. DD-PBE0 has nearly HSE06's share of exact exchange in this host, so their agreement is little test.", "DD-PBE0": {"overlap_of_the_atoms'_spins": 0.99, "shells_with_the_same_sign_of_a": "8 of 8", "same_strongest_shell": true, "mean_change_in_the_largest_principal_value_percent": 1}, "r²SCAN": {"overlap_of_the_atoms'_spins": 0.99, "shells_with_the_same_sign_of_a": "8 of 8", "same_strongest_shell": true, "mean_change_in_the_largest_principal_value_percent": 13}, "PBEsol": {"overlap_of_the_atoms'_spins": 0.94, "shells_with_the_same_sign_of_a": "8 of 8", "same_strongest_shell": true, "mean_change_in_the_largest_principal_value_percent": 11}}, "host_crystal": {"space_group": "Pca2_1", "primitive_cell_Å": ["0.0000 5.0301 0.0000", "0.0000 0.0000 5.0588", "5.2461 0.0000 0.0000"], "supercell_matrix": [[-2, 1, -1], [1, -2, -1], [-1, -2, 1]], "nearest_image_Å": 12.4}, "run_times": ["a rough start in PBEsol or PBEsol+U, an HSE06 relaxation, and the couplings in HSE06 and then in the three other methods, in VASP (144 atoms): 5,871 s on 16 vCPUs (Intel Xeon)."]}